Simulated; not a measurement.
{"formula": "Fe7Co", "space_group": "P2/m", "property": "magnetic moments under pressure", "method": {"name": "r²SCAN, from cells of slightly less and more volume with the shape and atoms relaxed, at 0 K", "program": "dft", "known_error": "In our tests of r²SCAN on three strongly magnetic metals, the net moment's fall with pressure was within 12% of the measured one in two of them, but three times too small in YFe₂, and in 29 crystals whose d ln m/d ln V was 1 or more, another meta-GGA found no magnetic order in half, and typically differed by a factor of two in the rest."}, "notes": ["The remaining notes are on the crystal's structure and ground state.", "r²SCAN puts the magnetic metals Cr, Fe and Co too low in energy beside many of their compounds, so one that has been made can seem unstable, most of all where that element is among its competing phases.", "r²SCAN can give a metal moments that are too large, or that the real one lacks, and can choose the wrong order."], "caution": "The crystal's structure or ground state is in some doubt; see the notes after the results.", "structure": {"cell": {"a": 2.481, "b": 8.028, "c": 4.725, "beta": 100.11}, "sites": [["Fe", "1a", 0, 0, 0], ["Fe", "1b", 0, 0.5, 0], ["Fe", "1g", 0.5, 0, 0.5], ["Fe", "4o", 0.2559, 0.2518, 0.7493], ["Co", "1h", 0.5, 0.5, 0.5]], "relaxed_in": "r²SCAN", "starting_structure": "a calculated one from the Alexandria database"}, "values": {"log_moment_slope_with_log_volume": 0.54, "hydrostatic_bulk_modulus_GPa": 182}, "ground_state": {"method": "r²SCAN", "program": "dft", "energy_above_hull_meV_per_atom": 17, "magnetic_order": "ferromagnetic"}, "notes_on_the_results": {"notes": ["With 2% less and more volume (steps of 0.02 in ln V), and the shape and atoms relaxed, in the same magnetic order, the pressure changes by +3.87 and −3.42 GPa, which is a bulk modulus of 182 GPa. Each 1% of volume changes a by 0.36%, b by 0.33% and c by 0.31%, and the angles too.", "The integral of the spin density's size, which is 2.85 μB per atom, changes by −1.04% when squeezed and by +1.12% when stretched, so d ln m/d ln V is 0.54. The net moment changes by −0.162 and +0.187 μB per formula unit.", "The remaining notes are on the crystal's structure and ground state.", "Another structure of this formula, one from the Materials Project in space group Im-3m, lies 8 meV per atom below the crystal."]}, "run_times": {"this_property": ["r²SCAN relaxation in a fixed cell, 9 runs (8 atoms, 960 k-points, spin-polarised): from 29 s (1 step) to 45 s (3 steps) on 16 vCPUs (AMD EPYC), summing to 5.2 min."]}}